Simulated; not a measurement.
{"formula": "KSmP2S7", "space_group": "P2_1/c", "property": "band gap under pressure", "method": {"name": "r²SCAN, from cells of slightly less and more volume with the shape and atoms relaxed, at 0 K", "program": "our DFT code", "known_error": "In our tests of r²SCAN on nine mostly stiff crystals without moments, the gap's dE/d ln V was on average 1.0 eV from the measured one and its dE/dP 7 meV per GPa, though a soft crystal's error per GPa can be many times that; none of those tests used our PAW files with 4f in the core."}, "notes": ["With 4f held in the core, the band edges are those of the other electrons, and the real crystal may have a 4f level between them.", "The remaining notes are on the crystal's structure and ground state.", "Sm is calculated as trivalent, with its 4f electrons held in the core, so their moment and levels are left out. Its PAW file is pslibrary's, regenerated with an added f projector that was set by agreement with VASP.", "Sm's empty 4f level may really lie below the conduction band, and narrow the gap.", "The gap in r²SCAN is usually too narrow, unless a real 4f level lies inside it."], "caution": "Some of these results are doubtful; see the notes after them.", "structure": {"cell": {"a": 9.716, "b": 12.418, "c": 9.049, "beta": 90.19}, "sites": [["K", "4e", 0.1058, 0.192, 0.1301], ["Sm", "4e", 0.3581, 0.6427, 0.6075], ["P", "4e", 0.2248, 0.6031, 0.9776], ["P", "4e", 0.3162, 0.0353, 0.8025], ["S", "4e", 0.1286, 0.7083, 0.1117], ["S", "4e", 0.1317, 0.5562, 0.7904], ["S", "4e", 0.1668, 0.5264, 0.4307], ["S", "4e", 0.2522, 0.0509, 0.5788], ["S", "4e", 0.3507, 0.1921, 0.8531], ["S", "4e", 0.409, 0.6707, 0.9257], ["S", "4e", 0.4871, 0.5576, 0.3212]], "relaxed_in": "r²SCAN", "starting_structure": "a measured one from the Crystallography Open Database"}, "values": {"gap_slope_with_pressure_meV_per_GPa": -0.3, "gap_slope_with_log_volume_eV": 0.01, "least_direct_gap_slope_with_log_volume_eV": 0.23, "hydrostatic_bulk_modulus_GPa": 22.1}, "ground_state": {"method": "r²SCAN", "program": "our DFT code", "energy_above_hull_meV_per_atom": 0, "band_gap_eV": 3.05, "magnetic_order_without_4f_moments": "none"}, "notes_on_the_results": {"notes": ["With 2% less and more volume (steps of 0.02 in ln V), and the shape and atoms relaxed, the pressure changes by +0.48 and −0.41 GPa, which is a bulk modulus of 22.1 GPa. Each 1% of volume changes a by 0.41%, b by 0.42% and c by 0.17%, and the angles too.", "The r²SCAN gap changes by 0 meV when squeezed and by +1 meV when stretched, so dE/d ln V is 0.01 eV and dE/dP is −0.3 meV per GPa.", "The least direct gap changes by −5 meV when squeezed and by +5 meV when stretched, so its dE/d ln V is 0.23 eV and its dE/dP is −10.5 meV per GPa.", "A slope of under 1 eV in the volume is within the method's error, so even its sign is unsure."]}, "run_times": {"this_property": ["Our DFT code, r²SCAN relaxation in a fixed cell, 7 runs (44 atoms, 36 k-points): from 31 s (1 step) to 1.8 min (7 steps) on 16 vCPUs (AMD EPYC), summing to 8.1 min.", "Our DFT code, r²SCAN single point with band energies, 3 runs (44 atoms, bands at 23 k-points): from 15 s (12 k-points) to 24 s (8 k-points) on 16 vCPUs (AMD EPYC), summing to 57 s.", "Together these used 2.4 vCPU-hours."]}}